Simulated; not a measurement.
{"series": "Ions by the loss of Me from MMe(NH2)3, in the gas", "what_changes": "the central atom, M", "about": "These values are gathered from the members' own records, and the series may have further members that aren't given here. A pair of members is compared in the methods that have both. The methods disagree on it if two put it in opposite orders, each by more than any stated margin, and it's otherwise too close to tell if one is within that margin. Signs are counted likewise. A percentage is null where the mean size is within the margin. Agreement between methods doesn't show that they're right.", "quantities": [{"quantity": "the threshold at 0 K of dissociative attachment, with the electron on what is lost, in eV", "methods_and_checks": ["A threshold is the least energy that an electron has to bring for the parts at rest, with no barrier or resonance calculated, and a negative one means that the step gives out energy. Single points in PySCF, in a triple-zeta basis with diffuse functions (quadruple zeta for CCSD(T)), on ωB97X-D3(BJ) structures, with a shared spin–orbit shift and, unless the value is vertical, zero-point energy. A member may never have been made. Each ion has the lowest form that any start reached. Other isomers weren't searched for, and may lie lower. Thresholds of attachment aren't checked against measurements."], "members": [{"member": "e⁻ + SiMe(NH2)3 → Si(NH2)3 + CH3⁻", "ωB97M-V": 4.04, "PBE0-D3(BJ)": 3.92, "r²SCAN-D4": 3.8, "B2GP-PLYP-D3(BJ)": 3.98, "CCSD(T)": 3.98}, {"member": "e⁻ + GeMe(NH2)3 → Ge(NH2)3 + CH3⁻", "ωB97M-V": 3.28, "PBE0-D3(BJ)": 3.28, "r²SCAN-D4": 3.11, "B2GP-PLYP-D3(BJ)": 3.34, "CCSD(T)": 3.35}, {"member": "e⁻ + SnMe(NH2)3 → Sn(NH2)3 + CH3⁻", "ωB97M-V": 2.76, "PBE0-D3(BJ)": 2.74, "r²SCAN-D4": 2.54, "B2GP-PLYP-D3(BJ)": 2.78, "CCSD(T)": 2.8}], "agreement": {"margin": 0.05, "all methods": {"on_each_member's_sign": {"agree": 3, "disagree": 0}, "on_each_pair's_order": {"agree": 3, "disagree": 0}}, "PBE0-D3(BJ) against ωB97M-V": {"on_each_member's_sign": {"agree": 3, "disagree": 0}, "on_each_pair's_order": {"agree": 3, "disagree": 0}, "mean_difference": -0.0467, "mean_absolute_difference_as_percent_of_the_mean_size": 1.4, "mean_absolute_difference_in_changes_between_members_as_percent_of_their_mean_size": 9.4}, "r²SCAN-D4 against ωB97M-V": {"on_each_member's_sign": {"agree": 3, "disagree": 0}, "on_each_pair's_order": {"agree": 3, "disagree": 0}, "mean_difference": -0.21, "mean_absolute_difference_as_percent_of_the_mean_size": 6.2, "mean_absolute_difference_in_changes_between_members_as_percent_of_their_mean_size": 5.5}, "B2GP-PLYP-D3(BJ) against ωB97M-V": {"on_each_member's_sign": {"agree": 3, "disagree": 0}, "on_each_pair's_order": {"agree": 3, "disagree": 0}, "mean_difference": 0.00667, "mean_absolute_difference_as_percent_of_the_mean_size": 1.4, "mean_absolute_difference_in_changes_between_members_as_percent_of_their_mean_size": 9.4}, "CCSD(T) against ωB97M-V": {"on_each_member's_sign": {"agree": 3, "disagree": 0}, "on_each_pair's_order": {"agree": 3, "disagree": 0}, "mean_difference": 0.0167, "mean_absolute_difference_as_percent_of_the_mean_size": 1.7, "mean_absolute_difference_in_changes_between_members_as_percent_of_their_mean_size": 10.2}}}, {"quantity": "the threshold at 0 K of dissociative ionisation, in eV", "methods_and_checks": ["A threshold is the least energy that an electron has to bring for the parts at rest, with no barrier or resonance calculated, and a negative one means that the step gives out energy. Single points in PySCF, in a triple-zeta basis with diffuse functions (quadruple zeta for CCSD(T)), on ωB97X-D3(BJ) structures, with a shared spin–orbit shift and, unless the value is vertical, zero-point energy. A member may never have been made. Each ion has the lowest form that any start reached. Other isomers weren't searched for, and may lie lower. The check that follows covers only the members that are marked as within it. On 16 measured thresholds of dissociative ionisation (of halomethanes, three hydrides and three carbonyls), ωB97M-V is off by a mean of 0.25 eV (2.1%), which passes the limit of 3% that was set beforehand, as do its trends."], "members": [{"member": "e⁻ + SiMe(NH2)3 → Si(NH2)3⁺ + CH3 + 2 e⁻", "ωB97M-V": 9.32, "PBE0-D3(BJ)": 9.27, "r²SCAN-D4": 9.13, "B2GP-PLYP-D3(BJ)": 9.23, "CCSD(T)": 9.37}, {"member": "e⁻ + GeMe(NH2)3 → Ge(NH2)3⁺ + CH3 + 2 e⁻", "ωB97M-V": 9.36, "PBE0-D3(BJ)": 9.28, "r²SCAN-D4": 9.19, "B2GP-PLYP-D3(BJ)": 9.3, "CCSD(T)": 9.41}, {"member": "e⁻ + SnMe(NH2)3 → Sn(NH2)3⁺ + CH3 + 2 e⁻", "note": "Sn(NH2)3⁺ keeps 2 imaginary modes, of up to 77i cm⁻¹, which pushing the atoms that way didn't remove.", "ωB97M-V": 9.37, "PBE0-D3(BJ)": 9.28, "r²SCAN-D4": 9.19, "B2GP-PLYP-D3(BJ)": 9.31, "CCSD(T)": 9.44}], "agreement": {"margin": 0.05, "all methods": {"on_each_member's_sign": {"agree": 3, "disagree": 0}, "on_each_pair's_order": {"agree": 0, "disagree": 0, "too_close_to_tell": 3}}, "PBE0-D3(BJ) against ωB97M-V": {"on_each_member's_sign": {"agree": 3, "disagree": 0}, "on_each_pair's_order": {"agree": 0, "disagree": 0, "too_close_to_tell": 3}, "mean_difference": -0.0733, "mean_absolute_difference_as_percent_of_the_mean_size": 0.8, "mean_absolute_difference_in_changes_between_members_as_percent_of_their_mean_size": null}, "r²SCAN-D4 against ωB97M-V": {"on_each_member's_sign": {"agree": 3, "disagree": 0}, "on_each_pair's_order": {"agree": 0, "disagree": 0, "too_close_to_tell": 3}, "mean_difference": -0.18, "mean_absolute_difference_as_percent_of_the_mean_size": 1.9, "mean_absolute_difference_in_changes_between_members_as_percent_of_their_mean_size": null}, "B2GP-PLYP-D3(BJ) against ωB97M-V": {"on_each_member's_sign": {"agree": 3, "disagree": 0}, "on_each_pair's_order": {"agree": 0, "disagree": 0, "too_close_to_tell": 3}, "mean_difference": -0.07, "mean_absolute_difference_as_percent_of_the_mean_size": 0.7, "mean_absolute_difference_in_changes_between_members_as_percent_of_their_mean_size": null}, "CCSD(T) against ωB97M-V": {"on_each_member's_sign": {"agree": 3, "disagree": 0}, "on_each_pair's_order": {"agree": 0, "disagree": 0, "too_close_to_tell": 3}, "mean_difference": 0.0567, "mean_absolute_difference_as_percent_of_the_mean_size": 0.6, "mean_absolute_difference_in_changes_between_members_as_percent_of_their_mean_size": null}}}, {"quantity": "the threshold at 0 K of dissociative attachment, with the electron on what remains, in eV", "methods_and_checks": ["A threshold is the least energy that an electron has to bring for the parts at rest, with no barrier or resonance calculated, and a negative one means that the step gives out energy. Single points in PySCF, in a triple-zeta basis with diffuse functions (quadruple zeta for CCSD(T)), on ωB97X-D3(BJ) structures, with a shared spin–orbit shift and, unless the value is vertical, zero-point energy. A member may never have been made. Each ion has the lowest form that any start reached. Other isomers weren't searched for, and may lie lower. Thresholds of attachment aren't checked against measurements."], "members": [{"member": "e⁻ + SiMe(NH2)3 → Si(NH2)3⁻ + CH3", "ωB97M-V": 3.28, "PBE0-D3(BJ)": 3.25, "r²SCAN-D4": 3.12, "B2GP-PLYP-D3(BJ)": 3.26, "CCSD(T)": 3.22}, {"member": "e⁻ + GeMe(NH2)3 → Ge(NH2)3⁻ + CH3", "ωB97M-V": 1.79, "PBE0-D3(BJ)": 1.83, "r²SCAN-D4": 1.62, "B2GP-PLYP-D3(BJ)": 1.83, "CCSD(T)": 1.84}, {"member": "e⁻ + SnMe(NH2)3 → Sn(NH2)3⁻ + CH3", "ωB97M-V": 0.81, "PBE0-D3(BJ)": 0.8, "r²SCAN-D4": 0.57, "B2GP-PLYP-D3(BJ)": 0.73, "CCSD(T)": 0.77}], "agreement": {"margin": 0.05, "all methods": {"on_each_member's_sign": {"agree": 3, "disagree": 0}, "on_each_pair's_order": {"agree": 3, "disagree": 0}}, "PBE0-D3(BJ) against ωB97M-V": {"on_each_member's_sign": {"agree": 3, "disagree": 0}, "on_each_pair's_order": {"agree": 3, "disagree": 0}, "mean_difference": 0.0, "mean_absolute_difference_as_percent_of_the_mean_size": 1.4, "mean_absolute_difference_in_changes_between_members_as_percent_of_their_mean_size": 2.8}, "r²SCAN-D4 against ωB97M-V": {"on_each_member's_sign": {"agree": 3, "disagree": 0}, "on_each_pair's_order": {"agree": 3, "disagree": 0}, "mean_difference": -0.19, "mean_absolute_difference_as_percent_of_the_mean_size": 9.7, "mean_absolute_difference_in_changes_between_members_as_percent_of_their_mean_size": 3.2}, "B2GP-PLYP-D3(BJ) against ωB97M-V": {"on_each_member's_sign": {"agree": 3, "disagree": 0}, "on_each_pair's_order": {"agree": 3, "disagree": 0}, "mean_difference": -0.02, "mean_absolute_difference_as_percent_of_the_mean_size": 2.4, "mean_absolute_difference_in_changes_between_members_as_percent_of_their_mean_size": 4.9}, "CCSD(T) against ωB97M-V": {"on_each_member's_sign": {"agree": 3, "disagree": 0}, "on_each_pair's_order": {"agree": 3, "disagree": 0}, "mean_difference": -0.0167, "mean_absolute_difference_as_percent_of_the_mean_size": 2.6, "mean_absolute_difference_in_changes_between_members_as_percent_of_their_mean_size": 4.5}}}]}